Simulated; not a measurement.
{"material": "amorphous Al₀.₈Si₀.₂O₁.₃₇N₀.₁₅ on GaAs", "family": "amorphous insulators on silicon, germanium and other cubic channels", "design": {"channel": "GaAs", "host": "Al", "guest": "Si", "share": 0.2, "nitrogen": 0.1}, "what": "one cell of amorphous Al₀.₈Si₀.₂O₁.₃₇N₀.₁₅", "formula": "Al40N8O68Si10", "method": "Quenched from the melt with the learned potential PET-MAD, which also gave the vibrations, and relaxed with its cell in r²SCAN (our DFT code). The gap with vibrations is from one snapshot, so its difference from the gap at rest is noisy. A gap is at Γ. It passes over one filled level for every 20 anions, and up to as many empty ones that are spread over fewer than ten atoms. Our DFT code is version 0.2.0, and VASP is version 6.6.1, in our patched build r10. PET-MAD gives forces in two ways, as the gradient of its energy and by a quicker direct prediction, which needn't agree with it. This cell was quenched with the gradient, and the glasses in the method's own check against measurements with the direct forces. The optical permittivity is from r²SCAN in VASP.", "check_against_measurements": {"summary": "This method failed its check, against internal photoemission from one group on 12 channels and photoemission from seven groups on silicon. Between channels, a change in the insulator's conduction edge over the channel's valence edge was 0.68 eV off (root mean square), where 0.5 was allowed and predicting no change gives 0.70. A change of insulator was 0.69 eV off for electrons, against 0.64, and 0.87 for holes, against 0.92. Without silica, both were about twice as far off as predicting no change. Against internal photoemission, the conduction edges of insulators other than silica lay 0.5 eV too low on silicon, on average, and 0.5 eV too high on germanium. Barriers for holes were 0.7 eV too high on average, and Al₂O₃'s and HfO₂'s on silicon 0.9 to 2.3 eV too high. Nine of the alloy channels weren't compared, SiGe among them. The channel's gap, which the barrier for electrons subtracts, is unchecked, as are the density, the permittivity and the bonds.", "properties": {}}, "caveats": ["By our own rule, a cell is partly crystallised if its cations' strongest Bragg peak is over half a perfect crystal's. Glassy ones have 0.15 to 0.4 of it, and some lie between.", "The hybrid's gaps of these glasses can miss those of real films by about 2 eV either way. Silica's is 9.9 eV against a measured 8.9 (Afanas'ev and Stesmans, 2000)."], "quench_ps": 14.1, "partly_crystallised": false, "density_g_cm3": 2.844, "optical_permittivity_zz": 2.753, "gap_ev": {"r2scan": 4.302, "hse06": 5.276, "dielectric_dependent_pbe0": 7.115, "dielectric_dependent_pbe0_with_vibrations": 6.9}, "cations": {"Al": {"anions_around": 4.275, "median_bond_angstrom": 1.816}, "Si": {"anions_around": 4.1, "median_bond_angstrom": 1.633}}, "largest_force_left_ev_angstrom": 0.044, "structure_from_learned_potential": {"lattice_angstrom": [[11.417, 0.0, 0.0], [0.0, 11.417, 0.0], [0.0, 0.0, 11.417]], "sites_fractional": [["O", 0.1747, 0.8008, 0.523], ["Si", 0.9586, 0.3585, 0.884], ["O", 0.0772, 0.409, 0.4332], ["Al", 0.9946, 0.6535, 0.36], ["O", 0.2447, 0.706, 0.7227], ["O", 0.442, 0.4845, 0.429], ["O", 0.3466, 0.0528, 0.7561], ["O", 0.3333, 0.9297, 0.5567], ["Al", 0.5653, 0.4777, 0.1367], ["Al", 0.9776, 0.1968, 0.691], ["O", 0.8657, 0.439, 0.5792], ["O", 0.5018, 0.3286, 0.1413], ["N", 0.0915, 0.7234, 0.9366], ["O", 0.3965, 0.5001, 0.7206], ["Si", 0.6294, 0.7958, 0.3951], ["O", 0.6785, 0.4589, 0.2464], ["Al", 0.9496, 0.6393, 0.9509], ["N", 0.6434, 0.3049, 0.4682], ["Al", 0.1313, 0.1613, 0.4839], ["Al", 0.7047, 0.3223, 0.3238], ["Al", 0.942, 0.349, 0.4739], ["Al", 0.6877, 0.379, 0.9217], ["Si", 0.8713, 0.8949, 0.2928], ["Al", 0.2053, 0.6237, 0.9964], ["Al", 0.6411, 0.668, 0.6375], ["Al", 0.2409, 0.1645, 0.7196], ["O", 0.6547, 0.8067, 0.5383], ["Al", 0.1276, 0.8219, 0.2543], ["Si", 0.4546, 0.6224, 0.4214], ["Al", 0.6281, 0.187, 0.58], ["O", 0.1812, 0.2156, 0.352], ["O", 0.6042, 0.0255, 0.1241], ["O", 0.4793, 0.3136, 0.6356], ["N", 0.2567, 0.9002, 0.3204], ["Al", 0.7467, 0.1369, 0.8423], ["O", 0.8832, 0.3933, 0.1279], ["O", 0.3138, 0.3296, 0.0317], ["O", 0.8872, 0.9266, 0.5364], ["O", 0.8795, 0.6446, 0.1053], ["Al", 0.3212, 0.5963, 0.8036], ["Si", 0.1465, 0.3477, 0.3255], ["O", 0.5005, 0.8921, 0.9424], ["O", 0.7467, 0.8801, 0.7343], ["O", 0.1136, 0.0072, 0.4863], ["Al", 0.5327, 0.4067, 0.5209], ["Al", 0.4712, 0.2598, 0.9968], ["Al", 0.3941, 0.8353, 0.288], ["Al", 0.9343, 0.0235, 0.066], ["O", 0.7476, 0.2269, 0.1996], ["Al", 0.094, 0.7244, 0.773], ["O", 0.5104, 0.0862, 0.5826], ["O", 0.6033, 0.7052, 0.7874], ["O", 0.4794, 0.8821, 0.7076], ["O", 0.9554, 0.1531, 0.1449], ["O", 0.8612, 0.8976, 0.1429], ["O", 0.8672, 0.0309, 0.3299], ["O", 0.1354, 0.661, 0.2931], ["O", 0.4441, 0.8506, 0.1409], ["O", 0.4977, 0.3546, 0.8702], ["Al", 0.7432, 0.9286, 0.5904], ["O", 0.0856, 0.9081, 0.1349], ["Al", 0.8565, 0.7719, 0.7574], ["Al", 0.9986, 0.9916, 0.7864], ["Al", 0.2625, 0.5961, 0.2252], ["O", 0.7318, 0.0739, 0.5387], ["O", 0.2733, 0.9064, 0.9536], ["O", 0.9647, 0.4874, 0.9485], ["O", 0.9982, 0.3351, 0.7521], ["Al", 0.0097, 0.8272, 0.5299], ["O", 0.5212, 0.8766, 0.3601], ["O", 0.9897, 0.666, 0.5168], ["O", 0.6542, 0.7954, 0.0772], ["O", 0.0759, 0.3161, 0.9657], ["O", 0.5888, 0.6594, 0.3837], ["O", 0.6358, 0.2355, 0.9762], ["Al", 0.9198, 0.58, 0.6209], ["O", 0.7967, 0.667, 0.6541], ["N", 0.659, 0.5136, 0.013], ["O", 0.258, 0.4263, 0.2775], ["Al", 0.8149, 0.5243, 0.1902], ["Al", 0.6029, 0.8854, 0.8047], ["O", 0.8665, 0.3064, 0.3441], ["O", 0.2915, 0.2959, 0.7926], ["Al", 0.3587, 0.3885, 0.1639], ["O", 0.707, 0.2552, 0.7048], ["O", 0.6226, 0.5154, 0.5967], ["N", 0.9882, 0.8205, 0.3473], ["O", 0.3549, 0.67, 0.9318], ["Si", 0.9005, 0.2672, 0.205], ["Al", 0.3101, 0.7699, 0.5993], ["Al", 0.8023, 0.7736, 0.0616], ["O", 0.8816, 0.095, 0.7607], ["Al", 0.3608, 0.7929, 0.021], ["Al", 0.8771, 0.0743, 0.4755], ["Al", 0.7281, 0.4068, 0.657], ["Al", 0.3861, 0.006, 0.9044], ["O", 0.4267, 0.6891, 0.5456], ["O", 0.0556, 0.3358, 0.2151], ["N", 0.8188, 0.7206, 0.9055], ["Si", 0.5647, 0.9019, 0.0787], ["Al", 0.2199, 0.3617, 0.9188], ["O", 0.832, 0.2996, 0.9057], ["O", 0.6261, 0.0406, 0.8192], ["Al", 0.0387, 0.4234, 0.0882], ["O", 0.4083, 0.1249, 0.9847], ["N", 0.9725, 0.1966, 0.5308], ["O", 0.3675, 0.6802, 0.3234], ["O", 0.89, 0.5551, 0.3187], ["O", 0.0998, 0.1089, 0.749], ["Al", 0.6973, 0.1387, 0.0825], ["Si", 0.2215, 0.9232, 0.4569], ["O", 0.2567, 0.723, 0.1179], ["O", 0.4144, 0.5327, 0.1575], ["O", 0.2157, 0.5106, 0.8793], ["Al", 0.6898, 0.6108, 0.8846], ["O", 0.8026, 0.074, 0.9882], ["O", 0.2437, 0.1936, 0.5769], ["Al", 0.1229, 0.8735, 0.9944], ["Si", 0.4285, 0.998, 0.6459], ["Si", 0.4208, 0.3655, 0.7521], ["O", 0.9925, 0.6106, 0.752], ["N", 0.0035, 0.8454, 0.7142], ["O", 0.7249, 0.477, 0.7987], ["O", 0.1569, 0.5222, 0.1021], ["O", 0.0159, 0.9738, 0.9382], ["O", 0.749, 0.8249, 0.3272]]}, "structure_after_r2scan": {"lattice_angstrom": [[11.418, -0.272, 0.149], [-0.272, 11.212, -0.072], [0.149, -0.072, 11.684]], "sites_fractional": [["O", 0.1737, 0.7953, 0.5208], ["Si", 0.9561, 0.3593, 0.8808], ["O", 0.0747, 0.4161, 0.4277], ["Al", 0.9959, 0.6552, 0.3609], ["O", 0.2421, 0.7054, 0.7238], ["O", 0.4374, 0.4748, 0.432], ["O", 0.3471, 0.054, 0.7527], ["O", 0.3369, 0.9231, 0.5604], ["Al", 0.5645, 0.4793, 0.1347], ["Al", 0.9834, 0.1987, 0.6897], ["O", 0.8649, 0.4381, 0.579], ["O", 0.4921, 0.3285, 0.1384], ["N", 0.0885, 0.7238, 0.9378], ["O", 0.4084, 0.5082, 0.7359], ["Si", 0.6329, 0.7917, 0.3974], ["O", 0.6764, 0.4573, 0.2416], ["Al", 0.9439, 0.6399, 0.9562], ["N", 0.6356, 0.2995, 0.4625], ["Al", 0.1365, 0.1625, 0.4854], ["Al", 0.7008, 0.3223, 0.3235], ["Al", 0.9408, 0.3487, 0.4746], ["Al", 0.6777, 0.3806, 0.9166], ["Si", 0.8797, 0.8945, 0.2914], ["Al", 0.2007, 0.625, 0.9956], ["Al", 0.647, 0.6652, 0.6416], ["Al", 0.248, 0.167, 0.7142], ["O", 0.6566, 0.7999, 0.539], ["Al", 0.1358, 0.8239, 0.2532], ["Si", 0.4484, 0.6156, 0.4195], ["Al", 0.6355, 0.1834, 0.5727], ["O", 0.175, 0.2186, 0.3528], ["O", 0.6005, 0.0294, 0.1256], ["O", 0.476, 0.3168, 0.6395], ["N", 0.2667, 0.901, 0.3253], ["Al", 0.7522, 0.1377, 0.8439], ["O", 0.8828, 0.3927, 0.1321], ["O", 0.3099, 0.3305, 0.0247], ["O", 0.8921, 0.9265, 0.5385], ["O", 0.873, 0.6466, 0.1051], ["Al", 0.3183, 0.6007, 0.8052], ["Si", 0.1417, 0.3502, 0.3228], ["O", 0.4996, 0.8888, 0.9464], ["O", 0.747, 0.8811, 0.7333], ["O", 0.1218, 0.0033, 0.492], ["Al", 0.5299, 0.4018, 0.5198], ["Al", 0.4684, 0.26, 0.9965], ["Al", 0.4022, 0.8346, 0.2915], ["Al", 0.9248, 0.029, 0.0604], ["O", 0.7447, 0.2253, 0.203], ["Al", 0.0921, 0.7248, 0.7766], ["O", 0.5152, 0.0818, 0.5841], ["O", 0.6047, 0.7056, 0.7885], ["O", 0.4768, 0.8818, 0.7171], ["O", 0.9489, 0.1549, 0.1432], ["O", 0.8653, 0.8991, 0.144], ["O", 0.8773, 0.032, 0.3326], ["O", 0.1362, 0.6603, 0.292], ["O", 0.443, 0.8502, 0.1438], ["O", 0.5054, 0.3498, 0.868], ["Al", 0.7477, 0.925, 0.5921], ["O", 0.0981, 0.9061, 0.1368], ["Al", 0.8562, 0.7772, 0.7615], ["Al", 0.0028, 0.9954, 0.7926], ["Al", 0.2614, 0.5976, 0.2212], ["O", 0.7369, 0.0692, 0.537], ["O", 0.2743, 0.906, 0.9511], ["O", 0.9605, 0.4866, 0.9505], ["O", 0.0025, 0.339, 0.7525], ["Al", 0.0134, 0.8322, 0.5291], ["O", 0.5296, 0.874, 0.3632], ["O", 0.9844, 0.6696, 0.5136], ["O", 0.6524, 0.7986, 0.0765], ["O", 0.0676, 0.3129, 0.9625], ["O", 0.5854, 0.6536, 0.3831], ["O", 0.6322, 0.239, 0.9826], ["Al", 0.9218, 0.5822, 0.6216], ["O", 0.8008, 0.6686, 0.6595], ["N", 0.6533, 0.5148, 0.0085], ["O", 0.255, 0.4295, 0.2705], ["Al", 0.817, 0.525, 0.1939], ["Al", 0.6027, 0.8825, 0.8063], ["O", 0.8629, 0.3035, 0.3482], ["O", 0.2941, 0.2981, 0.794], ["Al", 0.3527, 0.3908, 0.1555], ["O", 0.7077, 0.2549, 0.6948], ["O", 0.6247, 0.5136, 0.5953], ["N", 0.9935, 0.8231, 0.3448], ["O", 0.3494, 0.6748, 0.9316], ["Si", 0.8973, 0.2668, 0.2104], ["Al", 0.3016, 0.7609, 0.5955], ["Al", 0.7985, 0.7741, 0.0627], ["O", 0.8861, 0.0954, 0.7646], ["Al", 0.3594, 0.7978, 0.0227], ["Al", 0.8823, 0.0726, 0.4751], ["Al", 0.726, 0.4092, 0.6586], ["Al", 0.3906, 0.0032, 0.8958], ["O", 0.415, 0.6829, 0.5397], ["O", 0.0511, 0.3345, 0.2161], ["N", 0.8195, 0.724, 0.9078], ["Si", 0.5631, 0.9028, 0.078], ["Al", 0.2161, 0.3601, 0.9167], ["O", 0.8247, 0.2976, 0.8952], ["O", 0.6278, 0.04, 0.8246], ["Al", 0.0359, 0.4169, 0.0865], ["O", 0.406, 0.1222, 0.9797], ["N", 0.9785, 0.1978, 0.5324], ["O", 0.3687, 0.6752, 0.3221], ["O", 0.8885, 0.5554, 0.3185], ["O", 0.1036, 0.1145, 0.7476], ["Al", 0.6944, 0.145, 0.0813], ["Si", 0.2292, 0.9206, 0.4592], ["O", 0.2553, 0.7224, 0.1177], ["O", 0.4158, 0.5369, 0.1526], ["O", 0.2098, 0.5097, 0.878], ["Al", 0.6859, 0.6127, 0.8852], ["O", 0.7984, 0.0764, 0.9875], ["O", 0.2479, 0.199, 0.5751], ["Al", 0.123, 0.8779, 0.9963], ["Si", 0.4304, 0.9934, 0.6492], ["Si", 0.4265, 0.3699, 0.7569], ["O", 0.9963, 0.6044, 0.7473], ["N", 0.0065, 0.8481, 0.719], ["O", 0.7214, 0.4794, 0.7971], ["O", 0.1555, 0.5185, 0.0987], ["O", 0.0166, 0.9779, 0.9427], ["O", 0.7544, 0.8212, 0.3288]]}, "run_times": ["r²SCAN and HSE06 on the channel's crystal in our DFT code (8 atoms): 46 s on 16 vCPUs (Intel Xeon).", "melt and quench of the insulator on the channel with PET-MAD, 10 runs (251 atoms): 688 to 3,510 s each on 16 vCPUs (AMD EPYC, Intel Xeon).", "r²SCAN relaxation of the stack in our DFT code, 10 runs (251 atoms): 150 to 389 s each on 16 vCPUs (AMD EPYC, Intel Xeon).", "melt, quench and vibrations of the glass with PET-MAD, on its energy's gradient, 6 runs (126 atoms): 3,563 to 4,155 s each on 4 vCPUs (AMD EPYC).", "r²SCAN relaxation of the glass in our DFT code, 6 runs (126 atoms): 113 to 587 s each on 16 vCPUs (AMD EPYC, Intel Xeon).", "levels of the glass in our DFT code, once with HSE06 and twice with dielectric-dependent PBE0, 6 runs (126 atoms): 143 to 424 s each on 16 vCPUs (AMD EPYC, Intel Xeon)."]}